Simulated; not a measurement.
{"fragment": "COOH", "formula": "CHO2", "face": "HfSi(210)", "about": "Part of a network of reactions for the thermal atomic layer deposition of HfSi on itself. The slab was cut from the crystal at rev-vdW-DF2's lattice (a = 6.878, b = 3.778, c = 5.234 Å), and is 6.0 Å thick, with its lowest 42% of atoms held and Si outermost. In rev-vdW-DF2 it had the lowest surface energy of 39 endings of 9 low-index faces that aren't polar, each in its smallest cell, at chemical potentials midway between those of the film's equilibria with its two neighbouring solids. In rev-vdW-DF2's tests of this slab with Cl, CO and an adatom, a finer k-mesh than the energies' moved an energy of adsorption by up to 0.004 eV (0.2%), a wider cell (where the site was the same) by 0.009 eV (0.5%), and more held layers by 0.07 eV (4.1%), where the percentages are of those energies' mean size.", "method": "Plane-wave PAW DFT. rev-vdW-DF2 made the structures and vibrations, from starts that learned potentials proposed, and r²SCAN+rVV10, optB88-vdW and RPBE are single points on those structures. optB88-vdW is close kin to rev-vdW-DF2, so their agreement shows little, and RPBE has no dispersion, so it binds large fragments too weakly. A star marks what is adsorbed. Each fragment is alone in its cell on a clean face, where a film that grows is crowded and rough. Energies are electronic, with no zero-point energy unless they say so. The slab is Hf24Si24, with its lowest 20 atoms held, in a cell of 1.07 nm² by 22.5 Å, with a dipole correction. Its k-mesh is 2×2 shifted for structures and 3×3 for energies, which are extrapolated from a Gaussian smearing of 0.2 eV. Each energy had a search for lower electronic states. rev-vdW-DF2's also tested for a magnet, and the other methods have spin only where it found one. Free molecules and solids were relaxed in rev-vdW-DF2 too, in cells and meshes of their own, and each method has one cutoff for them and the slab. Atoms count as bonded within 1.22 times the sum of their covalent radii plus 0.1 Å, and hollows of different stacking aren't told apart. Wavenumbers are with the slab held still, so by the reduced mass the stretch of a bond to one of its atoms is too low, by up to about half where that atom is much the lighter.", "search": "The learned potential PET-MAD relaxed 112 starts, which were made by docking it at random sites. It then tried 64 changes to the lowest. Another learned potential relaxed 144 more starts. DFT relaxed 5 of the proposed structures.", "known_errors": ["Against 9 binding energies of H, O and small molecules on Ru, Rh and Ir, derived from measurements, the mean absolute error was 0.33 eV (29% of the mean size) in rev-vdW-DF2, 0.49 (43%) in r²SCAN+rVV10, 0.33 (29%) in optB88-vdW and 0.29 (25%) in RPBE. In rev-vdW-DF2, all of them were too strong. RPBE's error is mostly that of NH₃ and two alkanes, which it binds too weakly or not at all. In rev-vdW-DF2, 7 differences between them of over 0.2 eV (0.61 on average) were 25% off, and 100% had the right sign. So rev-vdW-DF2 missed our pass mark (0.2 eV and 25%, with differences under 50% off and 85% right in sign). Trends between faces are barely tested. No measured case had a halogen, a precursor or a large ligand, or was on Mo or a compound.", "A random 75 early fragments were searched again, about three times as hard and from another seed. In rev-vdW-DF2 that found a state over 0.1 eV lower (3% of a mean formation energy) in 6 of them, by at most 0.8 eV. The larger ones among them had had about 50 to 65 starts on PET-MAD, where later ones have 112."], "first_starts_that_became_something_else_on_PET-MAD": {"CO* + OH*": 15}, "formation_energy_eV": {"reaction": "2 H2O(g) + CH4(g) → COOH* + 3.5 H2(g)", "rev-vdW-DF2": 1.07, "r²SCAN+rVV10": 1.25, "optB88-vdW": 0.98, "RPBE": 2.08, "range": "1.10 eV, 82% of their mean size (0.27 eV without RPBE)", "signs": "agree"}, "in_rev-vdW-DF2": {"bonded": "O to 1 Hf (×2); C to 2 Hf and 1 Si", "bonds_to_the_slab_Å": {"O1–Hf(s)": [2.12], "C2–Si(s)": [1.89], "C2–Hf(s)": [2.44, 2.65], "O3–Hf(s)": [2.4]}, "own_bonds_Å": {"O1–C2": 1.31, "C2–O3": 1.41, "O3–H4": 0.98}, "bader_charge_e": -1.36, "bader_charges_e": {"O1": -1.13, "C2": 0.29, "O3": -1.1, "H4": 0.57}, "work_function_eV": {"clean": 4.4, "with_it": 4.34}, "d_band_centre_of_the_bonded_atoms_when_clean_eV": 1.42, "largest_move_of_a_slab_atom_Å": 0.2, "wavenumbers_cm-1": "163 182 266 299 322 417 545 603 917 1150 1291 3486", "poses_and_their_eV_above_it_on_the_structures_mesh": [["O to 1 Hf (×2); C to 2 Hf and 1 Si", 0.0], ["O to 1 Hf; C to 2 Hf", 0.09], ["O to 1 Hf; C to 2 Hf", 0.13], ["O to 1 Hf (×2); C to 2 Hf", 0.13], ["O to 1 Hf; C to 1 Hf", 0.36]], "structure_Å": "O1 0.00 0.00 1.67; C2 0.78 0.92 1.15; O3 0.53 2.24 1.54; H4 -0.34 2.26 2.02; Hf(s) -0.38 -0.65 -0.31; Hf(s) 0.28 2.62 -0.82; Si(s) 2.22 0.41 0.03"}, "run_times": ["a search for a fragment's poses with the learned potential PET-MAD (52 atoms): 434 s on 16 vCPUs (Intel Xeon).", "relaxations with a learned potential, and not DFT (52 atoms): 16 s on one shared H100.", "rev-vdW-DF2 relaxation of a slab, 6 runs (48 to 52 atoms): 34 to 176 s each on 16 vCPUs (AMD EPYC, Intel Xeon).", "rev-vdW-DF2 single point on a slab, with a search for lower electronic states, 4 runs (48 to 52 atoms): 25 to 406 s each on 16 vCPUs (AMD EPYC, Intel Xeon).", "r²SCAN+rVV10 single point on a slab, with a search for lower electronic states, 2 runs (48 to 52 atoms): 90 to 195 s each on 16 vCPUs (AMD EPYC, Intel Xeon).", "optB88-vdW single point on a slab, with a search for lower electronic states, 2 runs (48 to 52 atoms): 50 to 89 s each on 16 vCPUs (AMD EPYC, Intel Xeon).", "RPBE single point on a slab, with a search for lower electronic states, 2 runs (48 to 52 atoms): 24 to 28 s each on 16 vCPUs (AMD EPYC).", "rev-vdW-DF2 force constants of an adsorbate by finite differences in the DFT code (52 atoms): 735 s on 16 vCPUs (Intel Xeon)."]}